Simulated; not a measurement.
{"step": "MoHBr3* + H* → MoBr3* + H2*", "face": "Mo(110)", "about": "Part of a network of reactions for the thermal atomic layer deposition of Mo on itself. The slab was cut from the crystal at rev-vdW-DF2's lattice (a = 3.149 Å), and is 6.7 Å thick, with its lowest 50% of atoms held. In rev-vdW-DF2's tests of this slab with Cl, CO and an adatom, a finer k-mesh than the energies' moved an energy of adsorption by up to 0.03 eV (1.5%), a wider cell (where the site was the same) by 0.02 eV (0.8%), and more held layers by 0.02 eV (0.9%), where the percentages are of those energies' mean size. ", "method": "Plane-wave PAW DFT in our DFT code. rev-vdW-DF2 made the structures and vibrations, from starts that learned potentials proposed, and r²SCAN+rVV10, optB88-vdW and RPBE are single points on those structures. optB88-vdW is close kin to rev-vdW-DF2, so their agreement shows little, and RPBE has no dispersion, so it binds large fragments too weakly. A star marks what is adsorbed. Each fragment is alone in its cell on a clean face, where a film that grows is crowded and rough. Energies are electronic, with no zero-point energy unless they say so. The slab is Mo64, with its lowest 32 atoms held, in a cell of 1.12 nm² by 22.5 Å, with a dipole correction. Its k-mesh is 2×2 shifted for structures and 3×3 for energies, which are extrapolated from a Gaussian smearing of 0.2 eV. Each energy had a search for lower electronic states. rev-vdW-DF2's also tested for a magnet, and the other methods have spin only where it found one. Reactants and products are each at their lowest found, and apart, from runs that aren't among those timed here. For a metal complex that any cycle doses, a whole silane, H2, O2, O3 and N2O, that is only among the forms in which it lands from the gas.", "search": "The learned potential PET-MAD began 36 scans and 80 guesses with the bonds half made, and refined the lowest.", "known_errors": ["Against 9 binding energies of H, O and small molecules on Ru, Rh and Ir, derived from measurements, the mean absolute error was 0.33 eV (29% of the mean size) in rev-vdW-DF2, 0.49 (43%) in r²SCAN+rVV10, 0.33 (29%) in optB88-vdW and 0.29 (25%) in RPBE. In rev-vdW-DF2, all of them were too strong. RPBE's error is mostly that of NH₃ and two alkanes, which it binds too weakly or not at all. In rev-vdW-DF2, 7 differences between them of over 0.2 eV (0.61 on average) were 25% off, and 100% had the right sign. So rev-vdW-DF2 missed our pass mark (0.2 eV and 25%, with differences under 50% off and 85% right in sign). Trends between faces are barely tested. No measured case had a halogen, a precursor or a large ligand, or was on Mo or a compound.", "In all 26 whole reactions that were checked against tabulated enthalpies (of metal halides, carbonyls and RuO₄), all four methods put the way from the gaseous precursor to the film too far uphill, by a mean 1.6 to 1.9 eV a molecule (47% to 57% of the mean size). Their spread doesn't show this error, and how it's shared among the steps is unknown.", "A random 162 steps were searched again on PET-MAD alone, about three times as hard and from another seed. In rev-vdW-DF2 its top was over 0.1 eV lower (about 14% of a typical barrier) in 24, and that much higher in 11. Only 10 of the lower ones were converged saddles that lead to the products, and those were at most 0.5 eV lower.", "As a test of the program alone, VASP made r²SCAN+rVV10 single points on the same structures for 1099 steps of smaller fragments without spin. Its barriers differed from our DFT code's by a mean 0.004 eV (0.6% of their mean size), and by at most 0.03."], "outcome": "Its barrier is unknown, which doesn't show that the step is slow. The search with the potential found no path from these reactants to these products.", "notes": ["MoBr3* has no energy, as it relaxed to MoBr* + 2 Br*."], "run_times": ["a search for a fragment's poses with the learned potential PET-MAD (69 atoms): 613 s on 16 vCPUs (Intel Xeon).", "a search for a step's saddles with the learned potential PET-MAD (70 atoms): 2,345 s on 16 vCPUs (Intel Xeon)."]}